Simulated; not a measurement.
{"formula": "MnO", "space_group": "Fm-3m", "property": "Bader charges", "method": {"name": "r²SCAN+U (U = 1.7 eV on Mn), with Bader's analysis of the density", "program": "our DFT code", "known_error": "In our tests on over 100 crystals, our DFT code's and VASP's mean charges of an element differed by 0.01 e in the median, and by about 0.3 e at most, in perchlorates, where our DFT code's match a calculation with all the electrons."}, "notes": ["A Bader charge is not an oxidation state: in a salt it's usually smaller, and in an alloy it also counts how the atoms share the space.", "Our own script averages the atoms' charges, and gives any maximum of the density on a bond between two like atoms of a non-metal or metalloid to those atoms.", "The remaining notes are on the crystal's structure and ground state.", "In our tests on oxides of divalent Mn or Ni, the gap in r²SCAN with a U was mostly too narrow, by up to 1.8 eV.", "r²SCAN+U can choose the wrong magnetic order, or give one to a crystal that really has none."], "caution": "The crystal's structure or ground state is in some doubt; see the notes after the results.", "structure": {"cell": {"a": 4.442}, "sites": [["Mn", "4a", 0, 0, 0], ["O", "4b", 0.5, 0.5, 0.5]], "relaxed_in": "r²SCAN+U (U = 1.7 eV on Mn)", "starting_structure": "a measured one from the Crystallography Open Database"}, "values": {"mean_charges_e": {"Mn": 1.48, "O": -1.48}, "mean_basin_volumes_Å3": {"Mn": 9.5, "O": 12.4}}, "ground_state": {"method": "r²SCAN+U", "program": "our DFT code", "energy_above_hull_meV_per_atom": 0, "magnetic_order": "antiferromagnetic"}, "notes_on_the_results": {"notes": ["The remaining notes are on the crystal's structure and ground state.", "The lowest calculated mixture of competing phases rests on the fitted energy of Mn, with which that metal's compounds are usually off by 0.1 eV for each of its atoms, and seldom by over 0.3. Alloys and other metal-rich compounds of Mn are left out in r²SCAN+U, and one of them might lower the mixture.", "In its magnetic order, a distortion strains the crystal by up to 1.4%, which is averaged out in the structure that is given."]}, "run_times": {"this_property": ["Our DFT code, r²SCAN+U single point with Bader charges (4 atoms, 864 k-points, spin-polarised): 9 s on 4 vCPUs (Intel Xeon)."]}}